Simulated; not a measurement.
{"formula": "CoCrTe6", "space_group": "R-3", "property": "relaxed structure and formation energy", "method": {"name": "r²SCAN", "program": "dft", "known_error": "On magnetic metals in our tests, it missed measured formation enthalpies by 0.08 eV per atom and volumes by 2% on average. Its competing phases and elements may have used any of our builds. Put on one zero, their energies agreed within 0.13 meV per atom in nine of ten, but about one magnetic run in fifty ended in another state."}, "notes": ["A learned potential took the relaxation's first steps, and DFT finished it. No distortion of lower symmetry was looked for, except any that an order of spins or orbitals brings, so the crystal may be unstable against one.", "The values with spin–orbit coupling rest on a further run, with no atom moved and the spins started along c. All the others leave it out.", "The hull is built from a list of measured and predicted phases of these elements, in the same method. Most of those were relaxed by a learned potential and then loosely by DFT, which in a few left the potential's cell as it was.", "In our tests the cohesive energies of 22 transition metals missed by 0.4 eV per atom on average, and a compound carries its elements' errors in proportion.", "The states at the Fermi level are averaged over about 0.1 eV.", "Our list of phases has no other structure of this formula, so none was compared.", "r²SCAN can give a metal moments that are too large, or that the real one lacks, and can choose the wrong order."], "structure": {"cell": {"a": 6.732, "c": 15.552}, "sites": [["Co", "3a", 0, 0, 0], ["Cr", "3b", 0, 0, 0.5], ["Te", "18f", 0.0045, 0.3673, 0.42]], "relaxed_in": "r²SCAN", "before_relaxation": {"source": "a calculated one from the Alexandria database", "space_group": "R-3", "cell": {"a": 6.61, "c": 15.789}, "sites": [["Co", "3a", 0, 0, 0], ["Cr", "3b", 0, 0, 0.5], ["Te", "18f", 0.0093, 0.3602, 0.4188]]}}, "values": {"formation_energy_eV_per_atom": -0.071, "energy_above_hull_meV_per_atom": 138, "cohesive_energy_eV_per_atom": 2.8, "band_gap_eV": 0.0, "states_at_fermi_level_per_eV_per_atom": 0.37, "unenhanced_sommerfeld_coefficient_mJ_per_K2_per_mol_of_atoms": 0.87, "density_g_per_cm3": 7.15, "volume_Å3_per_atom": 25.44, "magnetic_order": "antiferromagnetic", "kind_of_order_is_decided_in_this_method": true, "net_moment_μB_per_formula_unit": 0.0, "formation_energy_with_spin_orbit_eV_per_atom": -0.072, "band_gap_with_spin_orbit_eV": 0.0, "states_at_fermi_level_with_spin_orbit_per_eV_per_atom": 0.36, "dimensions_of_bonding": 3, "is_polar": false, "nearest_neighbours_Å": {"Co–Te": 2.55, "Cr–Te": 2.76}, "neighbours": {"Co": "6 Te at 2.55 Å [CoTe₆ octahedron, angles 85 to 95°]", "Cr": "6 Te at 2.76 Å [CrTe₆ octahedron, angles 79 to 101°]", "Te": "1 Co at 2.55 Å, 1 Cr at 2.76 Å and 1 Te at 3.08 Å"}, "lowest_mixture_of_other_formulas": [{"formula": "CrTe3", "space_group": "P2_1/c", "share_of_atoms": 0.5, "formation_energy_eV_per_atom": -0.293, "structure_is_from": "the Materials Project"}, {"formula": "CoTe2", "space_group": "Pnnm", "share_of_atoms": 0.375, "formation_energy_eV_per_atom": -0.167, "structure_is_from": "the Materials Project"}, {"formula": "Te", "share_of_atoms": 0.125}], "energy_above_that_mixture_meV_per_atom": 138}, "notes_on_the_results": {"notes": ["Through its 6 Te, Co shares corners with 6 Cr. Through its 6 Te, Cr shares corners with 6 Co.", "The formation energy is relative to ferromagnetic fcc Co (lower in r²SCAN than its usual form), antiferromagnetic bcc Cr and trigonal Te."]}, "run_times": {"relaxation_and_ground_state": ["The learned potential PET-OMat, first guess at the structure, which DFT may not use (8 atoms): 10 s on 4 vCPUs (AMD EPYC).", "r²SCAN single point, 8 runs (8 atoms, spin-polarised): from 9 s (4×4×4 k-mesh, light settings) to 34 s (6×6×6 k-mesh, light settings) on 4 vCPUs (AMD EPYC), summing to 2.5 min.", "r²SCAN single point, 8 runs (spin-polarised): from 7 s (16 atoms, 81 k-points, light settings) to 69 s (16 atoms, 240 k-points) on 16 vCPUs, summing to 3.9 min.", "r²SCAN relaxation (8 atoms, 6×6×6 k-mesh, spin-polarised, 8 steps): 22 s on 16 vCPUs (Intel Xeon).", "r²SCAN single point (8 atoms, 162 k-points, spin-polarised, light settings): 3.1 min on 4 vCPUs (AMD EPYC).", "r²SCAN single point with band energies (16 atoms, 240 k-points, bands at 284 k-points, spin-polarised): 95 s on 16 vCPUs (AMD EPYC).", "r²SCAN single point with density of states (16 atoms, 48 k-points, 384-point k-mesh for the density of states, spin-polarised): 37 s on 16 vCPUs (AMD EPYC).", "r²SCAN+SOC single point with density of states (16 atoms, 48 k-points, 384-point k-mesh for the density of states): 5.9 min on 16 vCPUs (Intel Xeon).", "Together these used 3.7 vCPU-hours."]}}